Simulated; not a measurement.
{"formula": "SrCaNiZn", "space_group": "R3m", "property": "relaxed structure and formation energy", "method": {"name": "r²SCAN+rVV10", "program": "dft", "known_error": "On layered crystals in our tests, it missed measured formation enthalpies by 0.08 eV per atom and volumes by 1.9% on average. Its competing phases and elements may have used any of our builds. Put on one zero, their energies agreed within 0.13 meV per atom in nine of ten, but about one magnetic run in fifty ended in another state."}, "notes": ["A learned potential took the relaxation's first steps, and DFT finished it. No distortion of lower symmetry was looked for, except any that an order of spins or orbitals brings, so the crystal may be unstable against one.", "The hull is built from a list of measured and predicted phases of these elements, in the same method. Most of those were relaxed by a learned potential and then loosely by DFT, which in a few left the potential's cell as it was.", "In our tests the cohesive energies of 22 transition metals missed by 0.4 eV per atom on average, and a compound carries its elements' errors in proportion.", "The states at the Fermi level are averaged over about 0.1 eV.", "Our list of phases has no other structure of this formula, so none was compared."], "caution": "Some of these results are doubtful; see the notes after them.", "structure": {"cell": {"a": 4.174, "c": 22.598}, "sites": [["Sr", "3a", 0, 0, 0], ["Ca", "3a", 0, 0, 0.1741], ["Ni", "3a", 0, 0, 0.4256], ["Zn", "3a", 0, 0, 0.7595]], "relaxed_in": "r²SCAN+rVV10", "before_relaxation": {"source": "a calculated one from the Alexandria database", "space_group": "R3m", "cell": {"a": 4.233, "c": 22.654}, "sites": [["Sr", "3a", 0, 0, 0], ["Ca", "3a", 0, 0, 0.1747], ["Ni", "3a", 0, 0, 0.4261], ["Zn", "3a", 0, 0, 0.76]]}}, "values": {"formation_energy_eV_per_atom": -0.139, "energy_above_hull_meV_per_atom": 32, "cohesive_energy_eV_per_atom": 2.83, "band_gap_eV": 0.0, "states_at_fermi_level_per_eV_per_atom": 0.59, "unenhanced_sommerfeld_coefficient_mJ_per_K2_per_mol_of_atoms": 1.38, "density_g_per_cm3": 3.68, "volume_Å3_per_atom": 28.41, "magnetic_order": "none", "dimensions_of_bonding": 2, "is_polar": true, "nearest_neighbours_Å": {"Ni–Zn": 2.41, "Ca–Zn": 3.03, "Sr–Ni": 3.19}, "neighbours": {"Sr": "3 Ni at 3.19 Å and 3 Zn at 3.20 Å", "Ca": "3 Zn at 3.03 Å and 3 Ni at 3.04 Å", "Ni": "3 Zn at 2.41 Å, 3 Ca at 3.04 Å and 3 Sr at 3.19 Å", "Zn": "3 Ni at 2.41 Å, 3 Ca at 3.03 Å and 3 Sr at 3.20 Å"}, "shortest_distances_of_other_pairs_Å": {"Sr–Ca": 3.93}, "lowest_mixture_of_other_formulas": [{"formula": "Ca2Ni2Zn", "space_group": "Immm", "share_of_atoms": 0.469, "formation_energy_eV_per_atom": -0.184, "structure_is_from": "OQMD"}, {"formula": "Sr", "share_of_atoms": 0.25}, {"formula": "CaNi2Zn3", "space_group": "P6/mmm", "share_of_atoms": 0.188, "formation_energy_eV_per_atom": -0.299, "structure_is_from": "the Materials Project"}, {"formula": "CaZn2", "space_group": "Imma", "share_of_atoms": 0.094, "formation_energy_eV_per_atom": -0.307, "structure_is_from": "the Materials Project"}], "energy_above_that_mixture_meV_per_atom": 32}, "notes_on_the_results": {"notes": ["The strongest bonds, judged by their lengths, form layers, and the shortest contact between those is Sr–Ca at 4.33 Å.", "The formation energy is relative to fcc Sr (ferromagnetic in r²SCAN+rVV10, unlike the real metal; the moments lower that metal by about 8 meV per Sr atom), fcc Ca, ferromagnetic fcc Ni and hcp Zn.", "No lower state came from starting with parallel or opposed spins. The first, coarse run had moments, which died in the relaxation.", "The Sr–Ca contact of 4.33 Å isn't counted as a bond, but is at most 5% longer than the mean of the bonds in the metals Sr and Ca, so the crystal's bonding may well be three-dimensional after all."]}, "run_times": {"relaxation_and_ground_state": ["The learned potential PET-OMat, first guess at the structure, which DFT may not use (4 atoms): 9 s on 4 vCPUs (AMD EPYC).", "r²SCAN+rVV10 single point, 7 runs: from 7 s (4 atoms, 392 k-points, light settings) to 42 s (8 atoms, 169 k-points, spin-polarised, light settings) on 4 vCPUs (AMD EPYC), summing to 1.8 min.", "r²SCAN+rVV10 single point, 2 runs (8 atoms, 196 k-points, spin-polarised, light settings): 16 to 19 s each on 16 vCPUs (AMD EPYC).", "r²SCAN+rVV10 relaxation, 3 runs (4 atoms): from 19 s (2,048 k-points, 5 steps) to 32 s (392 k-points, spin-polarised, 6 steps) on 16 vCPUs (AMD EPYC), summing to 72 s.", "r²SCAN+rVV10 single point with band energies (4 atoms, 400 k-points, bands at 213 k-points): 17 s on 4 vCPUs (AMD EPYC).", "Together these used 37 vCPU-minutes."]}}